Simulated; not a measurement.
{"property": "core-level binding energies and their shifts (XPS)", "surface": "amorphous HfO₂ with 6.7 OH per nm²", "species": "SiH2 (silylene), after a reaction on the surface. It has become H3OSi (with OH from the slab, bonded to the surface's O). Within the slab 4 Hf–O bonds opened.", "structure_from": "r²SCAN+rVV10 in our DFT code relaxed it, after a search with a learned potential. That search was for the whole adsorbate and met this product on the way, so other products may lie lower, and the barrier to it wasn't calculated. In that functional it lies at -1.08 eV from the clean slab and the free adsorbate.", "series": ["Core levels of the products of the adsorption of SiHx on amorphous HfO₂ with 6.7 OH per nm², changing the number of H", "Core levels of the products of the adsorption of SiH2 on hydroxylated amorphous oxides, changing the oxide"], "slab": "The slab was cut from a glass that the learned potential PET-MAD-S 1.6 quenched from the melt, and that r²SCAN+rVV10 relaxed to zero stress. Its lower part is held, and carries three split water molecules. That potential placed the water, and annealed the slab, and r²SCAN+rVV10 then chose among several forms. Here its cell has 63 O, 28 Hf, 16 H and Si in all, on 1.19 nm², which makes 0.84 of the added species per nm². This is one patch of 1.2 nm² of one glass, whose sites differ from each other and from other patches'.", "definition": "A binding energy is the energy that takes one electron out of that atom's core shell, with the other electrons relaxed and the nuclei held, as in the main line of an X-ray photoelectron spectrum (XPS). It counts from the clean face's vacuum level, with the substrate's own lines held where they are on the clean face, as spectra are aligned in practice. A measured spectrum counts from the sample's Fermi level, and so lies several eV lower, so it's the distances between the lines here, the substrate's included, that compare with one. A shift is this line less the other, so that a positive one is a higher binding energy. Its initial-state part is the change in the depth of the shell's Kohn–Sham level without a hole, and its final-state part is the rest, which is negative where the hole is better screened. Satellites, multiplets and vibrations are left out.", "method": "Plane-wave PAW DFT in VASP 6.6.1, in r²SCAN, HSE06 and PBEsol, all on that one structure, with a cutoff of 450 eV, real-space projectors, Gaussian smearing of 0.05 eV, the Γ point, and the Coulomb kernel cut off across the vacuum. The PAW files are O, Hf_sv_GW, H and Si_GW. Each energy is the difference of two self-consistent total energies, with and without the hole (ΔSCF). The hole is spherical and has no spin, and the rest of the core is frozen. The runs have no spin. The electron leaves the slab. Our own classical correction turns the thin slab, with a hole in every cell, into a thick solid with one hole. It treats the hole as a charge in a layered dielectric (after Komsa and Pasquarello, Phys. Rev. Lett. 110, 095505, 2013), whose permittivity is the slab's own answer to a field in r²SCAN. With a hole the bands' fillings are held, with few or no empty bands, so VASP's warnings of too few bands and of their order are expected. The energy is minimised until a step gains under 3 meV, or for at most 16 steps (twice, if those still gain over 30), in PBEsol from the ground state's orbitals, and then in each other functional from the last one's. That aims at the state which grows out of the ground state, though where the hole pulls an empty level down, electrons can drift into it. Charges are Bader's, from critic2, and count the hole's own. They're only a rough guide to a shift, since a hole makes its atom's basin swell, and the border between two atoms of one element moves easily. So a species' gain of Bader electrons overstates what the hole draws from the slab, most of all where its atom is bonded to the surface. A bond here is a distance within about 0.4 Å of the sum of two covalent radii. For H that is 0.3 Å, so a line's fragment may be named without an H that bridges to the surface.", "scale": "The calculation gives only differences, so each functional is made to match one measured line of each element, which no shift depends on: Si 2p3/2 at 107.1 eV in SiH4 gas (our estimate from the 107.3 eV that Ozaki et al., 2016 give for Si 2p, which we take for the doublet's centre); O 1s at 539.9 eV in H2O gas (as given by Ozaki et al., 2016); Hf 4f7/2 at 14.2 eV from the Fermi level in hafnium (as given by the X-Ray Data Booklet), with HSE06 made to match r²SCAN on HfCl4 gas instead. ", "known_errors": "Our lab check was on OH, water and small molecules on oxides, half of them on TiO₂. r²SCAN missed 14 measured shifts between two lines of one element in one sample by 0.30 eV on average, or 11% of their mean size (HSE06 by 0.31 eV and PBEsol by 0.29 eV), and by 1.1 at most, and had the right sign in 14 of the 14 of 0.2 eV or more. It missed 4 distances between lines of unlike elements by 0.34 eV on average, or 0.16% (HSE06 by 0.26 eV and PBEsol by 0.53 eV), and by 0.5 at most. That met our own marks. It had no case like this one, with such a species on this sort of substrate, so these values' errors may be larger. A transition metal's own line in a compound is less sure: r²SCAN missed 6 measured shifts of Ti, Cr, Fe and Co between gases by 0.45 eV on average, or 18% (HSE06 by 0.30 eV). The scale of Hf is set in a metallic crystal, and carries over to other materials less well. On such scales r²SCAN's binding energies of gases were off from measurements by -0.1 to +0.1 eV for Sn, -1.2 to -0.3 eV for Ti, -1.1 to -0.3 eV for Cr, +0.3 to +0.4 eV for Fe and +0.2 to +0.9 eV for Co (at most 0.3%), and no other element was tested. A distance between such a line and another element's has that error too, and shifts between like compounds should be surer. On the molecules by which we chose the PAW files, r²SCAN's shifts differed on average from those of all-electron PySCF, whose whole core relaxes, by 0.18 eV for Si (7%; 6 molecules; 0.11 eV in the final-state part alone), 0.03 eV for O (2%; 8 molecules; 0.05 eV in the final-state part alone) and 0.04 eV for Hf (2%; 3 molecules; 0.25 eV in the final-state part alone). In tests on a few insulators and semiconductors, a line moved by 0.03 eV on average and 0.16 at most with the holes twice as far apart, at the same coverage (21 holes, in PBEsol); by 0.03 eV on average and 0.10 at most with a thicker slab (9 holes, in PBEsol); by 0.01 eV on average and 0.08 at most with a finer k-mesh (15 holes, in PBEsol); by 0.03 eV on average and 0.13 at most with a cutoff of 600 eV and exact projectors (9 holes, in r²SCAN). Between our thin slabs of one compound, the distance of the substrate's own lines from each other varies by up to about 0.4 eV (0.7 in SrTiO₃). No shift of a surface species from a free molecule was checked against measurements, and such a one also has the error of the face's vacuum level. The lines are for this coverage, and include the field of the species in the other cells. In three PBEsol tests outside metals, a quarter of the coverage moved a line by 0.14 to 0.37 eV, or 14 to 27% of the species' change to the vacuum level. A line also depends on its structure: bonds 0.02 Å shorter moved one molecule's Hf 4f by 0.22 eV.", "substrate": {"about": "Its own lines are of a hole on one atom near the clean slab's middle, which is only 6 Å under its outermost atoms, moved by their initial-state shifts to the mean of that element's atoms there.", "binding_energy_eV": {"Hf 4f7/2": {"r²SCAN": 20.53, "HSE06": 20.5, "PBEsol": 20.19}, "O 1s": {"r²SCAN": 534.35, "HSE06": 534.35, "PBEsol": 534.51}}, "standard_deviation_of_those_atoms'_levels_in_r²SCAN_eV": {"Hf": 0.2, "O": 0.3}, "electronic_permittivity_in_the_slab's_middle_in_r²SCAN": 4.5, "change_of_the_vacuum_level_from_the_clean_face's_in_r²SCAN_eV": 0.35}, "lines": [{"line": "Si 2p3/2", "atom": "Si1", "which_is": "Si in SiH2, bonded to 2 H, and to 2 O of the surface", "atoms_like_it_with_itself": 1, "bond_lengths_ang": {"H": [1.47, 1.49], "surface O": [1.63, 1.66]}, "height_over_the_clean_face's_outermost_heavy_atom_ang": -0.3, "doubt": "Its energy was slow to settle, probably as electrons drifted into a level that the hole pulls down. So every functional's value may include some or all of that transfer, and a measured line may be split, or lie higher. ", "binding_energy_eV": {"r²SCAN": 105.95, "HSE06": 106.0, "PBEsol": 105.84}, "shifts": [{"from": "free SiH2's Si bonded to 2 H", "eV": {"r²SCAN": -2.34, "HSE06": -2.31, "PBEsol": -2.58}, "initial-state_part_in_r²SCAN_eV": -0.43, "final-state_part_in_r²SCAN_eV": -1.91}], "in_r²SCAN": {"bader_charge_without_and_with_the_hole_e": [2.94, 2.6], "species'_gain_of_bader_electrons_with_the_hole": 0.54, "correction_for_the_hole's_images_already_included_eV": 2.74}}, {"line": "O 1s", "atom": "O2", "which_is": "surface O bonded to 2 Hf, and to Si of the species", "atoms_like_it_with_itself": 1, "bond_lengths_ang": {"Hf": [2.11, 2.26], "species Si": [1.66]}, "height_over_the_clean_face's_outermost_heavy_atom_ang": -1.3, "binding_energy_eV": {"r²SCAN": 535.79, "HSE06": 535.76, "PBEsol": 535.9}, "shifts": [{"from": "the substrate's own line", "eV": {"r²SCAN": 1.45, "HSE06": 1.41, "PBEsol": 1.39}, "initial-state_part_in_r²SCAN_eV": 0.95, "final-state_part_in_r²SCAN_eV": 0.5}], "in_r²SCAN": {"bader_charge_without_and_with_the_hole_e": [-1.52, -0.9], "correction_for_the_hole's_images_already_included_eV": 2.6}}, {"line": "Hf 4f7/2", "atom": "Hf3", "which_is": "surface Hf bonded to 6 O", "atoms_like_it_with_itself": 3, "bond_lengths_ang": {"O": [2.02, 2.03, 2.19, 2.2, 2.26, 2.37]}, "height_over_the_clean_face's_outermost_heavy_atom_ang": -1.7, "doubt": "Its energy was slow to settle, probably as electrons drifted into a level that the hole pulls down. So every functional's value may include some or all of that transfer, and a measured line may be split, or lie higher. ", "binding_energy_eV": {"r²SCAN": 19.89, "HSE06": 19.82, "PBEsol": 19.76}, "shifts": [{"from": "the substrate's own line", "eV": {"r²SCAN": -0.63, "HSE06": -0.67, "PBEsol": -0.43}, "initial-state_part_in_r²SCAN_eV": -0.16, "final-state_part_in_r²SCAN_eV": -0.47}], "in_r²SCAN": {"bader_charge_without_and_with_the_hole_e": [2.09, 2.05], "range_of_the_like_atoms'_initial-state_shifts_from_this_one_eV": [-0.05, 0.02], "correction_for_the_hole's_images_already_included_eV": 2.46}}, {"line": "O 1s", "atom": "O4", "which_is": "surface O bonded to H, and to Si of the species", "atoms_like_it_with_itself": 1, "bond_lengths_ang": {"H": [1.01], "species Si": [1.63]}, "hydrogen_bonds": ["accepted from O, 1.80 Å from the H", "donated to O, 1.58 Å from the H"], "height_over_the_clean_face's_outermost_heavy_atom_ang": -0.8, "binding_energy_eV": {"r²SCAN": 536.27, "HSE06": 536.23, "PBEsol": 536.29}, "shifts": [{"from": "the substrate's own line", "eV": {"r²SCAN": 1.92, "HSE06": 1.88, "PBEsol": 1.78}, "initial-state_part_in_r²SCAN_eV": 0.57, "final-state_part_in_r²SCAN_eV": 1.35}], "in_r²SCAN": {"bader_charge_without_and_with_the_hole_e": [-1.51, -0.87], "correction_for_the_hole's_images_already_included_eV": 2.7}}, {"line": "Hf 4f7/2", "atom": "Hf5", "which_is": "surface Hf bonded to 5 O", "atoms_like_it_with_itself": 1, "bond_lengths_ang": {"O": [2.04, 2.09, 2.11, 2.11, 2.12]}, "height_over_the_clean_face's_outermost_heavy_atom_ang": -3.1, "doubt": "Its energy was slow to settle, probably as electrons drifted into a level that the hole pulls down. So every functional's value may include some or all of that transfer, and a measured line may be split, or lie higher. ", "binding_energy_eV": {"r²SCAN": 20.2, "HSE06": 20.16, "PBEsol": 20.05}, "shifts": [{"from": "the substrate's own line", "eV": {"r²SCAN": -0.33, "HSE06": -0.33, "PBEsol": -0.14}, "initial-state_part_in_r²SCAN_eV": 0.09, "final-state_part_in_r²SCAN_eV": -0.42}], "in_r²SCAN": {"bader_charge_without_and_with_the_hole_e": [2.32, 2.14], "correction_for_the_hole's_images_already_included_eV": 2.38}}], "agreement_of_the_functionals": {"shifts_whose_sign_they_agree_on": 5, "shifts_whose_sign_they_disagree_on": 0, "their_mean_span": "0.18 eV, or 14% of the shifts' mean size"}, "clean_face's_top_atoms'_binding_energies_in_r²SCAN_eV": ["O bonded to H and 2 Hf, 2.6 Å deep: 535.39", "O bonded to H and 2 Hf, 1.3 Å deep: 536.52", "Hf bonded to 6 O, 3.3 Å deep: 20.79", "O bonded to H and Hf, 1.5 Å deep: 535.20", "Hf bonded to 7 O, 3.3 Å deep: 20.74", "O bonded to 3 Hf, 3.4 Å deep: 534.43", "O bonded to 4 Hf, 3.5 Å deep: 533.94", "O bonded to 4 Hf, 3.2 Å deep: 534.44"], "structure": {"about": "In Å, with z along the outward normal. The atoms with lines are numbered, and the rest of the species and the slab's nearest atoms follow.", "cell_ang": [[11.045, 0.0, 0.0], [-0.301, 10.819, 0.0], [0.0, 0.0, 24.0]], "atoms": ["Si1 0.00 0.00 0.00", "O2 -0.49 -1.17 -1.06", "Hf3 0.60 -3.11 -1.45", "O4 1.39 0.72 -0.47", "Hf5 -1.65 -1.02 -2.82", "H 0.13 -0.59 1.36", "H -1.06 1.02 0.08", "H 2.21 0.15 -0.60", "H 1.17 -2.02 1.03", "H 2.22 2.19 -1.08", "O 2.14 -2.37 -2.52", "O 1.48 -2.55 0.29", "O -0.54 0.26 -3.95", "O -2.58 0.80 -2.34", "O -2.78 -2.75 -2.40", "O -3.17 -0.96 -4.31", "H -1.05 3.02 -0.76", "O -1.18 -4.29 -0.96", "O 1.50 -4.97 -0.70", "O 0.34 -4.82 -3.08", "H 2.10 -2.84 -3.44", "O 3.46 -0.77 -0.89", "O -0.47 2.97 -1.53", "H 1.89 -4.73 0.14", "H -1.87 -3.80 -0.51", "H 3.04 -1.49 -0.39", "O 2.57 3.01 -1.50", "Hf -1.72 -4.48 -3.04", "Hf -4.37 -2.68 -3.64", "Hf -1.32 2.27 -3.45", "Hf -4.46 0.77 -3.44"]}, "run_times": ["the ground state of a slab in VASP, in PBEsol and then r²SCAN and then HSE06, with its answer to a field (108 atoms): 2,881 s on 16 vCPUs (Intel Xeon).", "a core hole of a slab in VASP, in PBEsol and then r²SCAN and then HSE06, 5 runs (108 atoms): 889 to 1,292 s each on 16 vCPUs (AMD EPYC, Intel Xeon)."]}